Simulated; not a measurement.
{"material": "amorphous SiO₂/largely crystalline HfO₂ with an oxide layer of 75% V and 25% Dy", "family": "dipole layers between amorphous silica and largely crystalline hafnia", "design": {"dopant": "V", "codopant": "Dy", "share": 25}, "added_cations_1e14_per_cm2": {"Dy": 1.81, "V": 5.44}, "method": "Learned potentials made this structure. NEP89 quenched the two films, and PET-MAD relaxed them, and then, with every mass set to 25 u, melted the middle of the stack at 5000 K, held it at 3200 K for 4.5 ps, cooled it to 1400 K in 9 ps and then to 100 K, and relaxed it. r²SCAN in our DFT code at 500 eV (PAW, Γ point, dipole correction) then relaxed it for up to 12 steps, towards 0.12 eV/Å. Atoms tagged 0 stayed where the potentials put them, and those tagged 2 moved as one body. The undoped stacks' and crystalline oxides' values were calculated beforehand in our DFT code, with the same PAW files. A threshold shift is the vacuum step of a blank, which is the same stack with a layer of HfO₂, less this stack's. The learned potential is poor for open 4f shells, so it melted Y in place of Dy, and only the DFT relaxation tells the two apart. There Dy is trivalent, with its 4f electrons held in the core, so their levels are left out of the gap.", "check_against_measurements": "This method missed its check: for six elements, differences between mean shifts were 0.32 V off, where 0.25 was allowed and predicting no change gives 0.44. That supports a large change's direction, and not its size. The other quantities are unchecked. Measured with Dy alone, in other stacks: about −0.25 V from a 1 nm cap, of which an unknown share reached the interface (Van Elshocht et al., Journal of Vacuum Science and Technology B 27, 209, 2009). No measured shift was compared for V.", "limits": "There is no silicon channel, gate metal or fixed charge, and the layer was put at the interface by hand. The potentials have no explicit long-range electrostatics. PET-MAD's energies favour large dipoles more than r²SCAN's do, so it probably exaggerates differences between layers. The slab's free faces can set its gap. The melt's height is fixed by an assumed volume for each oxide, which the added thickness mostly repeats.", "note": "This is one small glass. Its step scatters from glass to glass by 0.6 to 1.2 V, depending on the layer, so only the mean of many is a prediction. A state's shares are as our DFT code divides it among the atoms, and another division would give other shares.", "caution": "Some of these results are doubtful; see the notes after them.", "zero_of_the_shifts": "The blank only adds HfO₂ to HfO₂, which should shift nothing, yet its vacuum step lies 0.26 ± 0.05 V from that of the stack with no layer, for an unknown cause. So the zero of these shifts is unsure by about that much, and those from the blank were mostly more negative than the measured ones. This layer's mean shift is negative from the blank and positive from the stack with no layer, so the calculation doesn't show which way it moves a threshold.", "threshold_shift_of_all_cells_V": {"mean": -0.246, "standard_error": 0.07, "cells": 124, "mean_from_the_stack_with_no_layer": 0.017}, "r2SCAN": {"vacuum_step_hafnia_less_silica_eV": -0.735, "slab_gap_eV": 1.934, "highest_filled_state_shares": {"O": 0.94, "Si": 0.0, "Hf": 0.04, "V": 0.01, "Dy": 0.0}, "lowest_empty_state_shares": {"O": 0.25, "Si": 0.0, "Hf": 0.02, "V": 0.72, "Dy": 0.0}, "threshold_shift_V": -1.055, "largest_force_left_eV_per_angstrom": 0.094, "dopants": {"Dy": {"effective_coordination_number": 6.74, "oxygen_bond_angstrom": 2.322, "share_of_its_oxygens_on_Si": 0.07, "share_of_its_oxygens_on_Hf": 0.64}, "V": {"effective_coordination_number": 3.53, "oxygen_bond_angstrom": 1.702, "share_of_its_oxygens_on_Si": 0.19, "share_of_its_oxygens_on_Hf": 0.48}}, "Si_O_Si_bridges": 43, "oxygens_on_one_Si": 9, "O_O_bonds": 0}, "structure_from_the_learned_potentials": {"cell_angstrom": [10.5, 10.5, 30.0], "elements": "O O Si O Si O Si O O O O Si O Si O O Si O O O O O O Si O O O O Si O O O Si Si Si O O Si O O Si O Si O O Si Si O O Si O Si Si O Si Si O O O O O O O O O O O Si O O Si Si Hf O O Hf O Hf Hf O O O O O O Hf O Hf O O O O O Hf Hf O Hf Hf O O Hf Hf O O Hf Hf Hf O O Hf O Hf O O O O O O Hf Hf O O O Hf O Hf O O O O O O O O O O O O Hf O O O Hf Hf V V V O O O O O Dy V O O O O O O V O O O O O O V O Dy", "tags": "11100011000100101010111111001111011110100100110001010000101110011011010122222211221222221121222212211121121121211122221212121121112111112112112111111111111111111111111111", "positions_angstrom": [[6.192, 1.556, 12.257], [3.037, 6.161, 10.082], [9.66, 7.418, 10.424], [10.055, 2.446, 9.105], [4.059, 4.326, 6.155], [10.076, 6.903, 7.947], [2.915, 6.598, 11.664], [7.023, 4.018, 13.151], [9.13, 8.247, 6.069], [6.52, 6.773, 7.91], [8.006, 0.011, 6.001], [4.517, 9.035, 10.92], [5.602, 4.932, 6.09], [1.937, 6.441, 5.848], [0.668, 7.811, 9.848], [5.473, 0.71, 6.738], [4.28, 5.994, 14.407], [7.048, 4.171, 8.142], [5.874, 5.884, 14.871], [9.766, 10.467, 7.854], [9.071, 0.398, 10.358], [5.531, 8.137, 9.995], [4.001, 10.371, 10.16], [3.622, 1.325, 9.561], [4.84, 4.58, 9.763], [9.626, 8.242, 11.839], [3.003, 5.303, 5.309], [2.064, 6.485, 7.473], [9.17, 0.656, 11.944], [7.096, 3.352, 10.576], [1.854, 4.08, 9.284], [4.254, 0.554, 16.582], [3.913, 1.186, 6.582], [8.686, 8.486, 13.118], [6.03, 3.532, 9.38], [5.401, 9.504, 12.199], [7.95, 10.046, 12.608], [9.46, 9.825, 6.364], [3.995, 6.078, 12.79], [7.665, 1.368, 8.195], [1.809, 9.397, 6.105], [8.225, 7.792, 9.723], [6.841, 5.403, 7.087], [6.835, 9.361, 8.114], [8.659, 2.119, 12.331], [0.975, 2.922, 9.988], [6.793, 7.977, 8.969], [0.389, 10.054, 5.58], [3.007, 0.001, 5.872], [6.311, 0.089, 12.908], [3.948, 2.685, 5.863], [3.312, 4.831, 9.195], [1.074, 7.456, 8.308], [0.328, 6.162, 5.542], [9.141, 1.09, 8.87], [9.542, 6.713, 6.42], [1.706, 3.497, 17.41], [3.537, 4.511, 7.636], [5.054, 2.168, 9.42], [3.724, 1.596, 14.202], [9.735, 5.831, 10.696], [3.166, 1.264, 8.027], [1.465, 8.93, 7.668], [0.454, 3.601, 11.379], [3.255, 8.192, 11.496], [2.218, 7.992, 5.343], [0.039, 0.312, 12.706], [7.207, 2.845, 12.106], [8.254, 5.712, 6.307], [2.2, 1.823, 10.279], [6.946, 0.243, 7.244], [0.091, 5.122, 11.904], [9.84, 8.826, 24.253], [2.836, 2.328, 22.684], [8.085, 4.732, 24.68], [8.088, 0.918, 23.165], [9.834, 2.331, 22.682], [4.587, 0.918, 23.168], [7.957, 5.419, 14.247], [8.146, 1.163, 21.046], [2.836, 7.576, 22.668], [1.088, 9.97, 24.685], [0.962, 1.116, 21.121], [8.091, 9.975, 24.686], [9.838, 5.049, 22.865], [6.338, 8.827, 24.257], [6.336, 10.303, 22.876], [1.089, 6.164, 23.148], [5.042, 3.716, 20.546], [3.035, 4.505, 19.41], [4.584, 9.974, 24.691], [8.069, 4.057, 15.933], [9.843, 7.577, 22.665], [2.838, 3.582, 24.266], [6.337, 3.585, 24.261], [8.085, 2.289, 24.637], [3.1, 2.775, 20.628], [9.836, 3.583, 24.264], [9.839, 10.303, 22.869], [6.545, 6.642, 19.169], [5.57, 7.292, 16.645], [1.181, 5.138, 19.158], [4.589, 2.287, 24.641], [1.43, 6.021, 17.001], [6.556, 8.094, 20.583], [1.088, 0.917, 23.164], [9.804, 2.436, 20.516], [1.015, 6.312, 20.928], [1.087, 7.528, 24.624], [9.836, 7.739, 20.605], [1.088, 4.726, 24.681], [4.862, 5.347, 19.326], [5.701, 1.56, 18.692], [5.753, 9.564, 19.742], [6.338, 5.05, 22.86], [8.09, 7.534, 24.619], [6.333, 2.329, 22.681], [2.839, 5.047, 22.867], [1.222, 0.164, 19.353], [8.088, 6.167, 23.146], [2.501, 7.099, 19.028], [4.589, 4.731, 24.682], [8.253, 6.304, 21.052], [2.837, 8.825, 24.256], [1.065, 3.589, 20.538], [6.373, 2.086, 20.479], [1.083, 2.284, 24.638], [8.325, 8.92, 20.489], [10.48, 0.964, 15.5], [8.019, 3.578, 20.517], [6.34, 7.58, 22.667], [2.846, 1.417, 19.226], [7.97, 1.941, 17.298], [3.383, 9.227, 20.284], [0.943, 8.877, 20.367], [9.825, 4.145, 18.713], [4.591, 7.533, 24.619], [7.692, 7.319, 13.462], [8.147, 5.177, 19.365], [2.837, 10.301, 22.872], [9.559, 6.718, 18.744], [4.584, 1.255, 21.126], [4.588, 6.166, 23.146], [4.372, 0.005, 18.596], [0.3, 10.239, 14.431], [4.887, 1.271, 15.234], [9.206, 7.441, 17.017], [0.53, 4.074, 15.273], [9.616, 5.134, 13.177], [4.42, 6.718, 20.872], [4.545, 8.674, 17.494], [3.272, 4.852, 15.026], [10.082, 2.69, 16.869], [1.848, 4.595, 16.102], [1.696, 9.475, 14.813], [6.623, 4.256, 18.306], [7.554, 7.939, 16.936], [2.3, 9.878, 17.928], [5.644, 2.795, 15.848], [4.587, 5.84, 17.45], [6.95, 3.162, 16.907], [3.966, 7.394, 15.224], [10.429, 8.564, 16.965], [9.499, 9.015, 14.404], [6.126, 0.132, 14.491], [10.262, 1.387, 18.786], [9.258, 6.344, 15.762], [2.715, 7.771, 20.559], [1.458, 6.033, 12.152], [2.351, 8.186, 16.696]]}, "structure_after_r2SCAN": {"cell_angstrom": [10.5, 10.5, 30.0], "elements": "O O Si O Si O Si O O O O Si O Si O O Si O O O O O O Si O O O O Si O O O Si Si Si O O Si O O Si O Si O O Si Si O O Si O Si Si O Si Si O O O O O O O O O O O Si O O Si Si Hf O O Hf O Hf Hf O O O O O O Hf O Hf O O O O O Hf Hf O Hf Hf O O Hf Hf O O Hf Hf Hf O O Hf O Hf O O O O O O Hf Hf O O O Hf O Hf O O O O O O O O O O O O Hf O O O Hf Hf V V V O O O O O Dy V O O O O O O V O O O O O O V O Dy", "tags": "11100011000100101010111111001111011110100100110001010000101110011011010122222211221222221121222212211121121121211122221212121121112111112112112111111111111111111111111111", "positions_angstrom": [[6.173, 1.471, 12.149], [3.01, 6.132, 10.035], [9.657, 7.379, 10.381], [10.055, 2.446, 9.105], [4.059, 4.326, 6.155], [10.076, 6.903, 7.947], [2.878, 6.553, 11.615], [6.906, 3.959, 13.05], [9.13, 8.247, 6.069], [6.52, 6.773, 7.91], [8.006, 0.011, 6.001], [4.482, 8.983, 10.89], [5.602, 4.932, 6.09], [1.937, 6.441, 5.848], [0.666, 7.818, 9.842], [5.473, 0.71, 6.738], [4.228, 5.964, 14.308], [7.048, 4.171, 8.142], [5.804, 5.826, 14.828], [9.766, 10.467, 7.854], [9.044, 0.384, 10.343], [5.511, 8.106, 9.967], [3.993, 10.326, 10.129], [3.615, 1.292, 9.564], [4.848, 4.547, 9.767], [9.598, 8.145, 11.822], [3.003, 5.303, 5.309], [2.064, 6.485, 7.473], [9.12, 0.606, 11.93], [7.132, 3.274, 10.516], [1.883, 4.015, 9.286], [3.897, 0.701, 16.282], [3.913, 1.186, 6.582], [8.596, 8.416, 13.04], [6.034, 3.499, 9.361], [5.354, 9.428, 12.176], [7.896, 9.985, 12.539], [9.46, 9.825, 6.364], [3.983, 5.989, 12.68], [7.665, 1.368, 8.195], [1.809, 9.397, 6.105], [8.221, 7.788, 9.711], [6.841, 5.403, 7.087], [6.835, 9.361, 8.114], [8.62, 2.06, 12.361], [0.981, 2.877, 9.988], [6.793, 7.977, 8.969], [0.389, 10.054, 5.58], [3.007, 0.001, 5.872], [6.265, 0.027, 12.848], [3.948, 2.685, 5.863], [3.322, 4.789, 9.195], [1.074, 7.456, 8.308], [0.328, 6.162, 5.542], [9.141, 1.09, 8.87], [9.542, 6.713, 6.42], [1.473, 3.468, 17.168], [3.537, 4.511, 7.636], [5.047, 2.14, 9.415], [3.686, 1.53, 13.778], [9.76, 5.781, 10.571], [3.166, 1.264, 8.027], [1.465, 8.93, 7.668], [0.445, 3.561, 11.366], [3.212, 8.148, 11.449], [2.218, 7.992, 5.343], [-0.019, 0.215, 12.672], [7.174, 2.772, 12.048], [8.254, 5.712, 6.307], [2.188, 1.764, 10.287], [6.946, 0.243, 7.244], [0.053, 5.089, 11.831], [9.594, 8.896, 23.907], [2.59, 2.399, 22.338], [7.839, 4.803, 24.334], [7.843, 0.988, 22.819], [9.588, 2.401, 22.335], [4.341, 0.988, 22.822], [7.836, 5.387, 14.107], [7.913, 1.224, 20.695], [2.591, 7.646, 22.322], [0.842, 10.04, 24.339], [0.724, 1.159, 20.763], [7.845, 10.045, 24.34], [9.592, 5.119, 22.519], [6.093, 8.897, 23.911], [6.091, 10.373, 22.53], [0.844, 6.234, 22.802], [4.797, 3.755, 20.223], [2.789, 4.573, 19.112], [4.339, 10.044, 24.344], [7.947, 3.97, 15.722], [9.597, 7.647, 22.319], [2.593, 3.652, 23.92], [6.092, 3.655, 23.915], [7.84, 2.359, 24.291], [2.843, 2.829, 20.291], [9.59, 3.653, 23.917], [9.594, 10.373, 22.523], [6.289, 6.766, 18.705], [5.521, 7.331, 16.534], [0.93, 5.189, 18.857], [4.343, 2.357, 24.295], [1.222, 5.98, 16.738], [6.322, 8.156, 20.229], [0.842, 0.988, 22.817], [9.566, 2.472, 20.159], [0.767, 6.369, 20.615], [0.842, 7.598, 24.278], [9.6, 7.801, 20.28], [0.842, 4.797, 24.335], [4.608, 5.399, 19.04], [5.474, 1.696, 18.316], [5.542, 9.69, 19.488], [6.092, 5.12, 22.514], [7.845, 7.604, 24.273], [6.087, 2.399, 22.335], [2.594, 5.117, 22.521], [1.01, 0.2, 18.997], [7.843, 6.237, 22.8], [2.263, 7.156, 18.751], [4.344, 4.801, 24.336], [7.964, 6.37, 20.68], [2.592, 8.895, 23.91], [0.82, 3.644, 20.221], [6.127, 2.13, 20.151], [0.838, 2.354, 24.292], [8.094, 8.963, 20.097], [10.439, 0.864, 15.427], [7.756, 3.636, 20.158], [6.094, 7.65, 22.321], [2.605, 1.476, 18.886], [7.755, 1.9, 17.073], [3.173, 9.27, 20.016], [0.718, 8.932, 20.06], [9.583, 4.156, 18.411], [4.346, 7.604, 24.273], [7.539, 7.294, 13.334], [7.911, 5.212, 19.012], [2.592, 10.372, 22.526], [9.398, 6.723, 18.455], [4.336, 1.299, 20.761], [4.342, 6.236, 22.8], [4.168, 0.1, 18.294], [0.228, 10.117, 14.377], [4.712, 1.262, 14.964], [9.123, 7.503, 16.761], [0.417, 4.02, 14.971], [9.497, 5.132, 13.032], [4.229, 6.764, 20.558], [4.504, 8.817, 17.172], [3.186, 4.832, 14.897], [9.858, 2.7, 16.564], [1.69, 4.55, 15.867], [1.644, 9.364, 14.666], [6.367, 4.349, 17.945], [7.519, 8.087, 16.711], [2.184, 9.842, 17.687], [5.496, 2.793, 15.523], [4.214, 6.037, 17.232], [6.737, 3.114, 16.667], [3.937, 7.416, 14.999], [10.398, 8.576, 16.763], [9.387, 8.922, 14.346], [6.044, 0.111, 14.427], [10.048, 1.422, 18.444], [9.101, 6.292, 15.597], [2.458, 7.848, 20.281], [1.417, 6.0, 12.11], [2.345, 8.083, 16.522]]}, "notes_on_the_results": {"known_limit": "Where our DFT code holds a lanthanide's 4f shell in the core, it uses pslibrary's PAW files with an added f projector. That projector was set by agreement with VASP, so a repeat in VASP isn't wholly independent. "}, "run_times": ["melt and quench of 2 cells with the learned potential PET-MAD, 64 runs (170 atoms): 2,067 to 5,485 s each on 4 vCPUs (AMD EPYC, Intel Xeon).", "r²SCAN relaxation in our DFT code, 127 runs (170 atoms): 118 to 1,572 s each on 16 vCPUs (AMD EPYC, Intel Xeon).", "HSE06 single point in our DFT code, 4 runs (170 atoms): 917 to 1,765 s each on 16 vCPUs (AMD EPYC, Intel Xeon)."]}